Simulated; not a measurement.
{"series": "Ni on Ge's site in different crystals", "what_changes": "the host, in order of its band gap", "about": "These values are gathered from the members' own records, and the series may have further members that aren't given here. A pair of members is compared in the methods that have both. The methods disagree on it if two put it in opposite orders, each by more than any stated margin, and it's otherwise too close to tell if one is within that margin. Signs are counted likewise. A percentage is null where the mean size is within the margin. Agreement between methods doesn't show that they're right.", "quantities": [{"quantity": "the donor level, at which it stops being positive, in eV below the conduction-band bottom", "methods_and_checks": ["Each member is one guest atom in a supercell at one k-point, corrected for the cell's size, and usually by a larger cell in r²SCAN, which in narrow gaps has four. With VASP its structures were searched for in PBEsol and relaxed in r²SCAN, with rVV10 where that is named. The hybrids HSE06 and DD-RSH-CAM, in our DFT code, start mainly from those and from each other's, and r²SCAN's levels are set against HSE06's band edges, so the three aren't independent. Spin–orbit coupling is left out. Where an element has several sites, members may be on different ones. A value that isn't settled is left out, and the members' own records have further doubts. On 104 measured levels r²SCAN was 14% of the gap off on average, which passed our mark. It missed on 3d metals on a site and in Ge. On 105 measured levels HSE06 was 13% of the gap off on average, which passed our mark. It missed on 3d metals on a site, on interstitials and in Ge. On 98 measured levels DD-RSH-CAM was 16% of the gap off on average, which passed our mark. It missed on 3d metals on a site, on interstitials, in Ge, on single acceptors, on interstitial hydrogen and on 3d metals. The tests of the method as it's run here weren't blind: the calculation, and our rules for which values count, were refined after results on those cases had been seen, though nothing was fitted to them. In earlier blind tests against measurement, all three passed our mark on hydrogen and missed it on single donors, and r²SCAN passed it on 3d metals and missed it on single acceptors. A level in the gap is never negative, so the tally of signs says nothing here."], "members": [{"member": "Ge (Fd-3m)", "note": "None is counted, though there may be one, in each method. It was also given starting structures that our other runs suggested, which other members may have lacked."}, {"member": "GeTe (R3m)", "note": "None was found in DD-RSH-CAM. None is counted, though there may be one, in r²SCAN+rVV10 and HSE06."}, {"member": "GeSi3 (P-4m2)", "note": "None was found in HSE06. It isn't settled in DD-RSH-CAM.", "r²SCAN": 0.8}, {"member": "GeSi (F-43m)", "note": "None is counted, though there may be one, in each method."}, {"member": "GeSe (Pnma)", "note": "None was found in each method."}, {"member": "Ge4Se3S (P-1)", "note": "None was found in r²SCAN+rVV10 and HSE06. It isn't settled in DD-RSH-CAM."}, {"member": "Ge4SeS3 (P-1)", "note": "None was found in each method."}, {"member": "GeSe2 (I-42d)", "note": "It is (+1/−1) in DD-RSH-CAM.", "r²SCAN+rVV10": 2.19, "HSE06": 2.35, "DD-RSH-CAM": 2.33}, {"member": "GeO2 (P4_2/mnm)", "note": "It is (+1/−1) in DD-RSH-CAM. None was found in HSE06. None is counted, though there may be one, in r²SCAN.", "DD-RSH-CAM": 4.17}, {"member": "GeO2 (P3_121)", "note": "It is (+2/0) in HSE06. It isn't settled in DD-RSH-CAM. It was also given starting structures that our other runs suggested, which other members may have lacked.", "r²SCAN": 4.25, "HSE06": 3.76}]}, {"quantity": "the acceptor level, at which it turns negative, in eV above the valence-band top", "methods_and_checks": ["Each member is one guest atom in a supercell at one k-point, corrected for the cell's size, and usually by a larger cell in r²SCAN, which in narrow gaps has four. With VASP its structures were searched for in PBEsol and relaxed in r²SCAN, with rVV10 where that is named. The hybrids HSE06 and DD-RSH-CAM, in our DFT code, start mainly from those and from each other's, and r²SCAN's levels are set against HSE06's band edges, so the three aren't independent. Spin–orbit coupling is left out. Where an element has several sites, members may be on different ones. A value that isn't settled is left out, and the members' own records have further doubts. On 104 measured levels r²SCAN was 14% of the gap off on average, which passed our mark. It missed on 3d metals on a site and in Ge. On 105 measured levels HSE06 was 13% of the gap off on average, which passed our mark. It missed on 3d metals on a site, on interstitials and in Ge. On 98 measured levels DD-RSH-CAM was 16% of the gap off on average, which passed our mark. It missed on 3d metals on a site, on interstitials, in Ge, on single acceptors, on interstitial hydrogen and on 3d metals. The tests of the method as it's run here weren't blind: the calculation, and our rules for which values count, were refined after results on those cases had been seen, though nothing was fitted to them. In earlier blind tests against measurement, all three passed our mark on hydrogen and missed it on single donors, and r²SCAN passed it on 3d metals and missed it on single acceptors. A level in the gap is never negative, so the tally of signs says nothing here."], "members": [{"member": "Ge (Fd-3m)", "note": "A spread carrier makes it less sure in DD-RSH-CAM. It was also given starting structures that our other runs suggested, which other members may have lacked.", "r²SCAN": 0.28, "HSE06": 0.14, "DD-RSH-CAM": 0.25}, {"member": "GeTe (R3m)", "note": "It is (0/−2) in r²SCAN+rVV10 and HSE06. None was found in DD-RSH-CAM.", "r²SCAN+rVV10": 0.2, "HSE06": 0.45}, {"member": "GeSi3 (P-4m2)"}, {"member": "GeSi (F-43m)", "HSE06": 0.4, "DD-RSH-CAM": 0.2}, {"member": "GeSe (Pnma)", "note": "None was found in DD-RSH-CAM.", "r²SCAN+rVV10": 0.67, "HSE06": 0.64}, {"member": "Ge4Se3S (P-1)", "note": "It isn't settled in DD-RSH-CAM.", "HSE06": 0.63}, {"member": "Ge4SeS3 (P-1)", "note": "None was found in DD-RSH-CAM.", "r²SCAN+rVV10": 0.57, "HSE06": 0.6}, {"member": "GeSe2 (I-42d)", "note": "It is (+1/−1) in DD-RSH-CAM.", "r²SCAN+rVV10": 0.77, "HSE06": 0.47, "DD-RSH-CAM": 0.52}, {"member": "GeO2 (P4_2/mnm)", "note": "It is (+1/−1) in DD-RSH-CAM.", "r²SCAN": 1.9, "HSE06": 1.19, "DD-RSH-CAM": 1.02}, {"member": "GeO2 (P3_121)", "note": "It isn't settled in DD-RSH-CAM. It was also given starting structures that our other runs suggested, which other members may have lacked.", "r²SCAN": 2.62, "HSE06": 1.96}]}, {"quantity": "formation energy from the elements at 0 K, with the Fermi level in mid-gap, in eV", "methods_and_checks": ["The guest comes from its element at 0 K, and any atom that it replaces returns to its own, so no compound limits their chemical potentials. The Fermi level is in the middle of HSE06's gap, and each method has its own lowest charge there. The elements have r²SCAN's structures and magnetic orders in each method, but for weak moments and moves worth under 0.05 eV, and any change that r²SCAN found in a larger supercell is added in each. Unless it's noted otherwise, the r²SCAN and rev-vdW-DF2 values are VASP's, shifted by our DFT code's difference from it on single points in r²SCAN. The HSE06 value comes from the same code and supercells as its levels, with no dispersion forces. The rev-vdW-DF2 value comes from single points in VASP on r²SCAN's structures and spins, at each charge within 0.5 eV of the lowest in r²SCAN. HSE06's and rev-vdW-DF2's formation energies haven't been checked against measurements."], "members": [{"member": "Ge (Fd-3m)", "note": "HSE06's value rests on elemental Ni, and a hybrid is poorly suited to a magnetic metal. It was also given starting structures that our other runs suggested, which other members may have lacked.", "r²SCAN": 1.13, "HSE06": 1.27, "rev-vdW-DF2": 0.66}, {"member": "GeTe (R3m)", "note": "The charge in mid-gap is −2 in r²SCAN+rVV10, 0 in HSE06, −2 in rev-vdW-DF2. HSE06's value rests on elemental Ni, and a hybrid is poorly suited to a magnetic metal.", "r²SCAN+rVV10": 0.23, "HSE06": -0.14, "rev-vdW-DF2": 0.38}, {"member": "GeSi3 (P-4m2)", "note": "HSE06's value rests on elemental Ni, and a hybrid is poorly suited to a magnetic metal.", "r²SCAN": 1.58, "HSE06": 1.76, "rev-vdW-DF2": 1.15}, {"member": "GeSi (F-43m)", "note": "HSE06's value rests on elemental Ni, and a hybrid is poorly suited to a magnetic metal.", "r²SCAN": 1.45, "HSE06": 1.66, "rev-vdW-DF2": 1.02}, {"member": "GeSe (Pnma)", "note": "The charge in mid-gap is −1 in r²SCAN+rVV10, −1 in HSE06, −2 in rev-vdW-DF2. HSE06's value rests on elemental Ni, and a hybrid is poorly suited to a magnetic metal.", "r²SCAN+rVV10": 0.67, "HSE06": -0.1, "rev-vdW-DF2": 1.03}, {"member": "Ge4Se3S (P-1)", "note": "HSE06's value rests on elemental Ni, and a hybrid is poorly suited to a magnetic metal.", "HSE06": -0.23, "rev-vdW-DF2": 0.94}, {"member": "Ge4SeS3 (P-1)", "note": "HSE06's value rests on elemental Ni, and a hybrid is poorly suited to a magnetic metal.", "r²SCAN+rVV10": 0.3, "HSE06": -0.43, "rev-vdW-DF2": 0.77}, {"member": "GeSe2 (I-42d)", "note": "The charge in mid-gap is −1 in r²SCAN+rVV10, −2 in HSE06, −1 in rev-vdW-DF2. HSE06's value rests on elemental Ni, and a hybrid is poorly suited to a magnetic metal.", "r²SCAN+rVV10": 1.16, "HSE06": 1.0, "rev-vdW-DF2": 1.36}, {"member": "GeO2 (P4_2/mnm)", "note": "The charge in mid-gap is 0 in r²SCAN, −1 in HSE06, 0 in rev-vdW-DF2. HSE06's value rests on elemental Ni, and a hybrid is poorly suited to a magnetic metal.", "r²SCAN": 3.23, "HSE06": 2.9, "rev-vdW-DF2": 3.11}, {"member": "GeO2 (P3_121)", "note": "The charge in mid-gap is −1 in r²SCAN, −1 in HSE06, 0 in rev-vdW-DF2. HSE06's value rests on elemental Ni, and a hybrid is poorly suited to a magnetic metal. It was also given starting structures that our other runs suggested, which other members may have lacked.", "r²SCAN": 4.71, "HSE06": 4.38, "rev-vdW-DF2": 4.85}]}]}